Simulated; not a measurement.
{"formula": "LiBa4Ga5Se12", "space_group": "P-42_1c", "property": "relaxed structure and ground state", "method": {"name": "AM05", "program": "VASP 6.6.1", "in_general": "The crystal is relaxed with density functional theory in VASP, a plane-wave PAW code, using AM05, a GGA functional, with spin. DFT starts from a learned potential's guess (PET-MAD or PET-OMat) where that lies near the starting structure, and from the starting structure too where the guess goes far. A few collinear magnetic orders are tried wherever a moment survives, and the relaxation keeps the starting symmetry unless such an order lowers it. All this is at 0 K, for perfectly ordered crystals, without zero-point energy, spin–orbit coupling, a Hubbard U or long-range dispersion forces. VASP gives the energies, forces and stresses, and our own optimiser moves the atoms and the cell, with the stress corrected for the finite cutoff."}, "values": {"volume_Å3_per_atom": 27.62, "density_g_per_cm3": 5.06, "formation_energy_eV_per_atom": -1.215, "band_gap_eV": 1.88, "least_direct_gap_eV": 1.88, "magnetic_order": "none"}, "structure": {"cell": {"a": 13.668, "c": 6.505}, "sites": [["Li", "2a", 0, 0, 0], ["Ba", "8e", 0.0195, 0.3074, 0.0508], ["Ga", "2b", 0, 0, 0.5], ["Ga", "8e", 0.1424, 0.7555, 0.5503], ["Se", "8e", 0.0135, 0.6408, 0.5504], ["Se", "8e", 0.097, 0.9037, 0.7345], ["Se", "8e", 0.1947, 0.7929, 0.2036]], "relaxed_in": "AM05", "starting_structure": "a measured one from the Crystallography Open Database", "before_relaxation": {"space_group": "P-42_1c", "cell": {"a": 13.591, "c": 6.515}, "sites": [["Li", "2a", 0, 0, 0], ["Ba", "8e", 0.0224, 0.2997, 0.0478], ["Ga", "2b", 0, 0, 0.5], ["Ga", "8e", 0.1416, 0.7566, 0.553], ["Se", "8e", 0.0123, 0.6405, 0.5455], ["Se", "8e", 0.0896, 0.9, 0.7392], ["Se", "8e", 0.196, 0.7919, 0.2097]]}}, "measured": ["Measured at 93 K: a = 13.591 Å and c = 6.515 Å (Yin et al., Dalton Transactions, 2012; COD 7018053). The relaxed volume is 1.0% larger. In the measured cell, the relaxed fractional coordinates put every atom within 0.12 Å of its measured place."], "notes_on_the_results": {"notes": ["Relaxed LiBa₄Ga₅Se₁₂: space group P-42_1c, 44 atoms in the primitive cell, 27.62 Å³ per atom, 5.06 g/cm³", "Neighbours: Li has 4 Se at 2.54 Å [LiSe₄ tetrahedron, angles 95 to 117°]. Ba has 9 Se (7 at 3.27 to 3.42 and 2 at 3.89 to 4.23 Å), 3 Ga (1 at 3.82, 1 at 4.02 and 1 at 4.03 Å) and 1 Li at 4.22 Å [1 more Se at 4.83 Å]. Ga1 and Ga2 have 4 Se at 2.36 to 2.43 Å [GaSe₄ tetrahedron, angles 102 to 114°]. Se1 has 1 Ga at 2.36 Å and 4 Ba (1 at 3.27, 1 at 3.28 and 2 at 3.36 Å). Se2 has 2 Ga at 2.41 and 2.43 Å, 1 Li at 2.54 Å and 2 Ba at 3.36 and 3.89 Å. Se3 has 2 Ga at 2.42 and 2.43 Å (108° apart) and 3 Ba (1 at 3.38, 1 at 3.42 and 1 at 4.23 Å). The shortest Li–Ga distance is 3.25 Å and Ga–Ga 3.88 Å.", "Formation energy: −1.215 eV per atom, from bcc Li (space group Im-3m), bcc Ba (space group Im-3m), α-Ga (space group Cmce) and trigonal Se (space group P3_121).", "Magnetism: no moments survive from a start with parallel spins.", "Band gap (AM05): 1.88 eV, direct, at Γ."]}, "run_times": {"this_calculation": ["The learned potential PET-MAD, first guess at the structure, which DFT may not use (44 atoms): 14 s on 4 vCPUs (Intel Xeon).", "VASP, AM05 single point, 2 runs (44 atoms): 3.4 min (4 k-points, spin-polarised, light settings) and 4.3 min (24 k-points) on 32 vCPUs (AMD EPYC).", "The learned potential PET-OMat, finite-difference Hessian to precondition DFT's relaxation (44 atoms): 13 s on 4 vCPUs (AMD EPYC).", "VASP, AM05 relaxation (44 atoms, 4 k-points, 3 steps): 5.9 min on 32 vCPUs (AMD EPYC).", "VASP, AM05 single point with band energies (44 atoms, 8 k-points, bands at 51 k-points): 19 min on 32 vCPUs (Intel Xeon).", "Together these used 18 vCPU-hours."]}}